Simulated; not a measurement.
{"formula": "BaDyFe4O7", "space_group": "P2_1", "property": "magnetic ground state among collinear orders", "method": {"name": "r²SCAN+U (U = 2.5 eV on Fe)", "program": "our DFT code", "known_error": "On oxides and halides with a U in our tests, it told rightly whether a magnet has a net moment or is an antiferromagnet in 158 of 184, missed measured ordered moments by 0.3 μB on average, and gave an order to 10 of 11 that really have none. Its competing phases and elements may have used any of our builds. Put on one zero, their energies agreed within 0.13 meV per atom in nine of ten, but about one magnetic run in fifty ended in another state."}, "notes": ["The moments are spins alone, and a site's is that within a sphere whose radius is about 0.4 of its atom's shortest bond.", "A label such as Fe3 counts that element's sites, in the structure's order.", "Dy is calculated as trivalent, with its 4f electrons held in the core, so their moment and levels are left out. Its PAW file is pslibrary's, regenerated with an added f projector that was set by agreement with VASP.", "In our tests on oxides, the gap in r²SCAN with a U missed measured ones by 0.5 eV on average, and was about as often too wide as too narrow.", "With a U, an order of the d orbitals can distort a crystal far more than it really does."], "caution": "Some of these results are doubtful; see the notes after them.", "structure": {"cell": {"a": 6.264, "b": 9.175, "c": 6.289, "beta": 91}, "sites": [["Ba", "2a", 0.2308, 0, 0.2655], ["Dy", "2a", 0.2462, 0.2522, 0.7522], ["Fe", "2a", 0.0087, 0.8739, 0.7678], ["Fe", "2a", 0.2433, 0.6263, 0.4942], ["Fe", "2a", 0.2836, 0.6301, 0.9731], ["Fe", "2a", 0.4971, 0.8701, 0.7299], ["O", "2a", 0.0291, 0.2421, 0.4581], ["O", "2a", 0.0481, 0.7786, 0.0343], ["O", "2a", 0.2192, 0.4959, 0.74], ["O", "2a", 0.2379, 0.495, 0.2322], ["O", "2a", 0.2441, 0.0001, 0.7195], ["O", "2a", 0.438, 0.2194, 0.0567], ["O", "2a", 0.457, 0.7763, 0.4368]], "relaxed_in": "r²SCAN+U (U = 2.5 eV on Fe)", "starting_structure": "a calculated one from the Materials Project"}, "values": {"magnetic_order_without_4f_moments": "ferrimagnetic", "kind_of_order_is_decided_in_this_method": true, "net_moment_without_4f_moments_μB_per_formula_unit": 1.0, "magnetisation_without_4f_moments_T": 0.064, "site_moments_without_4f_moments_μB": {"Fe3": 3.28, "Fe2": -3.23, "Fe1": 3.71, "Fe4": -3.24, "O4": 0.1, "O1": 0.11, "O5": 0.1, "O7": -0.1, "O2": 0.19}}, "ground_state": {"method": "r²SCAN+U", "program": "our DFT code", "energy_above_hull_meV_per_atom": 45}, "notes_on_the_results": {"notes": ["By their coarse meshes of k-points, the list's energies can be several meV off.", "The runs in the list of orders had another structure, spin state or filling of the orbitals than the ground state, so their energies don't measure the coupling of its spins.", "The crystal's relaxation began in space group F-43m with 13 atoms in the primitive cell, and didn't keep that symmetry.", "The lowest calculated mixture of competing phases rests on the fitted energy of Fe, with which that metal's compounds are usually off by 0.1 eV for each of its atoms, and seldom by over 0.3. Alloys and other metal-rich compounds of Fe are left out in r²SCAN+U, and one of them might lower the mixture.", "Spins are opposed in all of the Fe3–Fe4 pairs at 3.01 Å and in all of the Fe2–Fe3 pairs at 3.02 Å.", "This is the lowest state found from 22 collinear starts. The list's distances and energies, per Fe, are from rougher runs with fewer k-points, on one structure from earlier in the search, far from the final one. With the two compared states relaxed and with the full k-points, this state lies 65 meV per Fe below parallel spins. The order that is lowest in the list ends 29 meV per Fe above this one. The list leaves out further states, from −44 up.", "Parallel spins gain 84 meV per Fe by a distortion that changes the crystal's symmetry, to which an opposed order led, and the comparison allows for that.", "The electrons with a U may settle in several states, and this is the lowest that a search found in this cell. The orbitals with a U have less symmetry than the starting structure, and the atoms were free to follow. A run that starts from free atoms' orbitals, with high parallel spins, ends instead in a metal. That lies 96 meV per atom above the lowest state that a search of the orbitals finds, with both on a starting guess that a learned potential had relaxed and DFT hadn't."]}}